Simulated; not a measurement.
{"formula": "V2Se3", "space_group": "P2_1/m", "property": "band gap", "method": {"name": "HSE06, without phonons or spin–orbit coupling", "program": "dft", "known_error": "In our tests on 44 magnetic insulators of 3d metals, HSE06 missed the measured gap, mostly an edge of absorption, by 0.7 eV on average, and was usually too wide."}, "notes": ["The least direct gap is taken within one spin.", "HSE06's band edges were sought on its k-mesh, at points where the ground state's bands lie at or near their edges, and where its own levels pointed to a narrower gap. So a place that symmetry doesn't fix is usually taken from those bands, and is only rough.", "HSE06 can open a false gap in a magnetic chalcogenide, pnictide or intermetallic compound of V, Cr, Fe, Co or Ni that is really a metal, or make a real gap far too wide: in one of our tests three times the measured one.", "Coordinates of k are in the reciprocal axes of the conventional cell.", "The remaining notes are on the crystal's structure and ground state.", "r²SCAN can give a metal moments that are too large, or that the real one lacks, and can choose the wrong order.", "r²SCAN's large moments on V made several metals' volumes over 5% too large in our tests."], "caution": "Some of these results are doubtful; see the notes after them.", "structure": {"cell": {"a": 6.329, "b": 3.648, "c": 8.92, "beta": 103.43}, "sites": [["V", "2e", 0.1126, 0.25, 0.143], ["V", "2e", 0.2931, 0.25, 0.5048], ["Se", "2e", 0.5211, 0.25, 0.3183], ["Se", "2e", 0.7433, 0.25, -0.002], ["Se", "2e", 0.9645, 0.25, 0.6541]], "relaxed_in": "r²SCAN", "starting_structure": "a calculated one from the Open Quantum Materials Database"}, "values": {"band_gap_eV": 0.84, "gap_type": "between opposite spins", "valence_top_at": "zone-boundary point k = (0.5, 0, 0)", "conduction_bottom_at": "zone-boundary point k = (0, 0, 0.5)", "least_direct_gap_eV": 1.07, "least_direct_gap_at": "near k = (0.11, 0, 0.14)"}, "ground_state": {"method": "r²SCAN", "program": "dft", "energy_above_hull_meV_per_atom": 12, "band_gap_eV": 0.0, "magnetic_order": "ferrimagnetic", "kind_of_order_is_decided_in_this_method": false}, "notes_on_the_results": {"notes": ["The valence top is in the spin of the positive moments, and the conduction bottom in the other.", "HSE06's state is the lower of two that were found with the d or f orbitals filled differently, by 6 meV per atom.", "The structure was relaxed as a metal's, since r²SCAN leaves it no gap.", "The remaining notes are on the crystal's structure and ground state.", "Another structure of this formula, one built by analogy in space group P-1, lies 8 meV per atom below the crystal.", "Its opposed V moments are equal, as in an antiferromagnet, and it counts as ferrimagnetic only because no symmetry relates their sites.", "The ground state's bands, in r²SCAN, touch or overlap only slightly, and that functional can close a real gap."]}, "run_times": {"this_property": ["HSE06 single point with band energies (10 atoms, 80 k-points, bands at 5 k-points, spin-polarised): 80 s on 16 vCPUs (AMD EPYC).", "PBEsol+U single point, 6 runs (10 atoms, 12 k-points, spin-polarised): 8 to 15 s each on 4 vCPUs (AMD EPYC), summing to 61 s.", "PBEsol+U search for the lowest filling of the orbitals (10 atoms, 12 k-points, spin-polarised, light settings): 2.3 min on 4 vCPUs (AMD EPYC).", "HSE06 single point with band energies (10 atoms, 80 k-points, bands at 5 k-points, spin-polarised): 14 min on 16 vCPUs (AMD EPYC).", "Together these used 4.4 vCPU-hours."]}}